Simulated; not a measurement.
{"formula": "SrCu3Sn4O12", "space_group": "Im-3", "property": "electric field gradients and quadrupole couplings", "method": {"name": "r²SCAN", "program": "dft", "known_error": "In our tests on 74 crystals, none a known magnet or with a U, 83 quadrupole couplings lay typically 10% from the measured ones, but small ones can be far off, and in four salts with nearly degenerate d orbitals Fe's Mössbauer splittings were mostly 1.6 to 3 times too large."}, "notes": ["The gradients are for atoms at rest. Vzz is the tensor's principal value of largest size. A coupling is the size of eQVzz/h, for the isotope's tabulated quadrupole moment Q (Stone, IAEA, INDC(NDS)-0833, 2021).", "Spin–orbit coupling is left out, which can move the gradients at and beside Sn. In our tests it moved some heavy elements' by next to nothing, and Bi's in Bi₂Se₃ by over half.", "The gradients are those of the magnetic state, whose order, uneven filling of the orbitals or slight distortion can give a site a gradient or an asymmetry that the structure's symmetry forbids. Where it makes a site's atoms differ, the largest is given. An NQR line leaves out the hyperfine field of that order, which would split it.", "The remaining notes are on the crystal's structure and ground state.", "r²SCAN can choose the wrong magnetic order, or give one to a crystal that really has none."], "caution": "The crystal's structure or ground state is in some doubt; see the notes after the results.", "values": {"sites": {"Sr": {"Vzz_1e21_V_per_m2": 0.0}, "Cu": {"Vzz_1e21_V_per_m2": -7.64, "asymmetry": 0.22, "Vzz_axis": "along ⟨100⟩", "isotope": "63Cu", "quadrupole_coupling_size_MHz": 40.6, "highest_NQR_line_MHz": 20.5}, "Sn": {"Vzz_1e21_V_per_m2": -0.67, "asymmetry": 0.0}, "O": {"Vzz_1e21_V_per_m2": -8.88, "asymmetry": 0.55, "isotope": "17O", "quadrupole_coupling_size_MHz": 5.49, "highest_NQR_line_MHz": 1.57}}}, "structure": {"cell": {"a": 7.695}, "sites": [["Sr", "2a", 0, 0, 0], ["Cu", "6b", 0, 0.5, 0.5], ["Sn", "8c", 0.25, 0.25, 0.25], ["O", "24g", 0, 0.1726, 0.3097]], "relaxed_in": "r²SCAN", "starting_structure": "a calculated one from the Materials Project"}, "ground_state": {"method": "r²SCAN", "program": "dft", "energy_above_hull_meV_per_atom": 23, "magnetic_order": "ferromagnetic"}, "notes_on_the_results": {"notes": ["By Löwdin's projections, Cu's d orbitals hold 9.30 electrons, and dxy + dx²−y² − (dxz + dyz)/2 − dz² is −0.59, with z along the axis of Vzz. These counts move charge from anions to cations, so they compare only between sites with like neighbours, and to about 0.03 electron. A positive imbalance makes Vzz more positive, but uneven p orbitals, which aren't counted, often outweigh it.", "The remaining notes are on the crystal's structure and ground state.", "Without a U, the gap in r²SCAN of a compound with moments on an open d shell can be several times too narrow."]}, "run_times": {"this_property": ["r²SCAN single point with electric field gradients (20 atoms, 6×6×6 k-mesh, spin-polarised): 13 s on 16 vCPUs (AMD EPYC).", "r²SCAN single point (20 atoms, 6×6×6 k-mesh, spin-polarised): 19 s on 16 vCPUs (AMD EPYC).", "Together these used 8.5 vCPU-minutes."]}}